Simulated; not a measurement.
{"formula": "PuGeF6", "space_group": "Fm-3m", "property": "magnetic ground state among collinear orders", "method": {"name": "r²SCAN", "program": "dft", "known_error": "On compounds of Ce, Yb and the actinides in our tests, it told rightly whether a magnet has a net moment or is an antiferromagnet in 29 of 41, and gave moments to 30 of 43 that have no magnetic order."}, "notes": ["The moments are spins alone, and a site's is that within a sphere whose radius is about 0.4 of its atom's shortest bond.", "The values with spin–orbit coupling rest on a further run, with no atom moved and the spins started along c. All the others leave it out. A small change in an actinide's spin doesn't show that the coupling matters little.", "A partly filled 5f shell has several states in r²SCAN, and a calculation can end in one that is up to 0.1 eV per atom above the lowest, with another gap and another ranking of the magnetic orders.", "The moments on plutonium are the spins alone, without the orbital moment, which opposes the spin and is usually as large or larger. The real moments on plutonium, and their order, may be quite different, or they may vanish.", "r²SCAN puts the filled 5f levels of plutonium too high and the empty ones too low, so the real gap may be much wider than r²SCAN's, as it was by 1.5 to 2 eV in our tests of three dioxides."], "caution": "Some of these results are doubtful; see the notes after them.", "structure": {"cell": {"a": 8.74}, "sites": [["Pu", "4a", 0, 0, 0], ["Ge", "4b", 0.5, 0.5, 0.5], ["F", "24e", 0.2482, 0, 0]], "relaxed_in": "r²SCAN", "starting_structure": "a calculated one from the Alexandria database"}, "values": {"magnetic_order": "antiferromagnetic", "kind_of_order_is_decided_in_this_method": true, "net_moment_μB_per_formula_unit": 0.0, "site_moments_μB": {"Pu": [3.57, -3.57]}, "with_spin_orbit": {"sizes_of_spin_moments_μB": {"Pu": 3.4}}, "without_it_on_the_same_k_points": {"sizes_of_spin_moments_μB": {"Pu": 3.57}}, "list_of_orders_from_another_structure_or_filling": [{"order": "the ground state's order (spins opposed in half of the Pu–Pu pairs at 6.16 Å)", "energy_meV_per_magnetic_atom": -151}, {"order": "spins opposed in 2/3 of the Pu–Pu pairs at 6.16 Å", "energy_meV_per_magnetic_atom": -6.1}, {"order": "parallel spins", "energy_meV_per_magnetic_atom": 0}]}, "ground_state": {"method": "r²SCAN", "program": "dft", "energy_above_hull_meV_per_atom": 225}, "notes_on_the_results": {"notes": ["By their coarse meshes of k-points, the list's energies can be several meV off.", "Spins are opposed in half of the Pu–Pu pairs at 6.18 Å and in all at 8.74 Å. The spins form alternating (111) layers, 5.0 Å apart. With its spins parallel, the net moment is 4.00 μB per formula unit, which counts the spin outside the spheres too.", "This is the lowest state found from three collinear starts. The list's distances and energies, per Pu, are from rougher runs with fewer k-points, on the structure to which parallel spins first relaxed. With the two compared states relaxed and with the full k-points, this state lies 2.1 meV per Pu below parallel spins.", "Parallel spins gain 177 meV per Pu by a distortion that changes the crystal's symmetry, to which an opposed order led, and the comparison allows for that. Much of that gain may come from another filling of the f orbitals, and not from the atoms' moves.", "In its magnetic order, a distortion strains the crystal by up to 2.9% and shifts atoms by up to 0.02 Å, which is averaged out in the structure that is given.", "The list is from before parallel spins gained 177 meV per Pu, so its differences hold much of that gain, and aren't couplings of the spins."]}}